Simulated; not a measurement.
{"formula": "Ir3Si", "space_group": "I4/mcm", "property": "dilute substitutional solute", "of": {"solute": "B", "on_the_site_of": "Si"}, "method": {"name": "r²SCAN supercell, relaxed in a fixed cell and corrected for its strain", "program": "dft", "known_error": "In pure non-magnetic metals, plain r²SCAN missed 22 measured heats of solution by 0.13 eV on average and up to 0.5, 32 changes of volume by 0.6 Å³ and up to 3.8, with transition metals' the worst, and 18 bindings with a vacancy by 0.07 eV and up to 0.2, and all three heats at saturation were 0.3 to 0.7 eV too high; no compound was checked."}, "notes": ["One atom of B took the place of one of Si in a supercell of 64 atoms that repeats every 10.5 Å, and the atoms were relaxed in the fixed cell.", "The values leave out spin–orbit coupling."], "values": {"replaces": "Si", "heat_of_solution_from_its_element_eV": 0.59, "chemical_potential_of_the_replaced_atom_for_that_heat_from_its_element_eV": -1.7, "heat_of_solution_at_saturation_eV": 1.2, "change_of_volume_Å3_per_solute_atom": -4.0}, "structure": {"cell": {"a": 5.244, "c": 7.978}, "sites": [["Ir", "4a", 0, 0, 0.25], ["Ir", "8h", 0.184, 0.684, 0], ["Si", "4b", 0, 0.5, 0.25]], "relaxed_in": "r²SCAN", "starting_structure": "a calculated one from the Materials Project"}, "ground_state": {"method": "r²SCAN", "program": "dft", "energy_above_hull_meV_per_atom": 29, "magnetic_order": "none"}, "notes_on_the_results": {"notes": ["Its heat of solution on Si is 0.59 eV, counted from α-rhombohedral B (space group R-3m). By these energies the host lies above a mixture of other phases, and so can't grow in equilibrium. The conditions that those would set stand in for its growth, with a chemical potential, counted from the element at 0 K, of −1.70 eV for Si. At saturation the heat on Si is 1.20 eV, with chemical potentials, counted from the elements at 0 K, of −0.61 eV for B and −1.70 eV for Si, in equilibrium with elemental Ir, solid Ir₃Si₂ (structure by analogy) and solid Ir₂B from our own calculations. That heat depends on how stable solid Ir₃Si₂ and solid Ir₂B really are, for which only a predicted structure was used. The higher the heat at saturation, the less dissolves there. The other elements' sites weren't calculated, and may be cheaper. The host lies 29 meV per atom above its competing phases of other formulas, and is taken as level with them for the chemical potentials, which is a convention: setting them by the host and some of those phases could move a heat by many times that much.", "Relaxing moves the nearest atoms: 8 Ir by between 0.14 Å inwards and 0.05 Å outwards. The B stays on the site, and as nearest neighbours has 8 Ir at 2.27 to 2.67 Å. By the cell's stress and the host's bulk modulus, each atom of B would shrink the crystal by 4.0 Å³, or 29% of a mean atom's volume. For the fixed cell's strain, 0.01 eV has been taken off its energy there. This state has no moments, and no run started with one on the solute.", "No site between the atoms was calculated, and B usually prefers one in a metal. The cell was relaxed again after the B had been pushed 0.3 Å off its place, so that no symmetry could hold it. That gained no more than 0.02 eV. A lower form may still have been missed. Zero-point motion and the entropy of vibrations are left out."]}, "run_times": {"this_property": ["Choice of a supercell: 4 s on 16 vCPUs (AMD EPYC).", "r²SCAN single point (8 atoms, 1,600 k-points): 16 s on 4 vCPUs (AMD EPYC).", "r²SCAN single point, 2 runs (8 atoms, 1,600 k-points): 17 to 18 s each on 4 vCPUs (AMD EPYC).", "r²SCAN single point, 2 runs (64 atoms): 38 s (16 k-points, spin-polarised) and 93 s (200 k-points) on 16 vCPUs (AMD EPYC).", "r²SCAN relaxation in a fixed cell, 3 runs (64 atoms, 16 k-points): from 29 s (5 steps) to 66 s (6 steps) on 16 vCPUs (AMD EPYC), summing to 2.1 min.", "Together these used 72 vCPU-minutes.", "Its runs, timed or not, include those on the perfect crystal, but not any shared ones behind its elements' energies and its competing phases."]}}